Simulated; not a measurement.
{"formula": "NaTl2UCl6", "space_group": "C2/m", "property": "magnetic ordering temperature, exchange couplings and magnons", "method": {"name": "r²SCAN+U (U = 1 eV on uranium) fit to collinear orders' energies, with a classical Monte Carlo", "program": "The DFT code and UppASD 6.0.2", "known_error": "Our tests had too few crystals with such spins to give its error."}, "notes": ["These values belong to the calculated collinear order, which may well not be the real one, and another order would have others.", "The couplings are from the energies of collinear orders, with the relaxed crystal held. 14 runs were made, in cells of up to 40 atoms. The k-meshes have 9 to 18 points.", "The Curie–Weiss temperature is much rougher than an ordering temperature, and can have the wrong sign where couplings compete.", "With the same couplings, quantum spins S would have mean-field and Curie–Weiss temperatures (S + 1)/S times as large as these classical ones.", "With a U the couplings and magnons may still be too strong. Classical spins order too low, which can hide that in the temperature.", "The remaining notes are on the crystal's structure and ground state.", "The ground state's moments on uranium are the spins alone, without the orbital moments that spin–orbit coupling brings. The real moments on uranium, and their order, may be quite different, or they may vanish.", "In our tests on UO₂, CeO₂ and CeF₃, the gap in r²SCAN+U was about 1 to 3 eV too narrow (against the measured gaps in Chen and Kaltsoyannis, J. Phys. Chem. C 126, 11426, 2022; Lukens et al., Chemical Science, 2023; and Itoh et al., Journal of Luminescence, 2009).", "With spin–orbit coupling a gap in r²SCAN+U is usually too narrow, so it needn't be nearer the real one than the gap without.", "r²SCAN+U can choose the wrong magnetic order, or give one to a crystal that really has none."], "caution": "Some of these results are doubtful; see the notes after them.", "structure": {"cell": {"a": 13.043, "b": 7.536, "c": 7.696, "beta": 125.76}, "sites": [["Na", "2a", 0, 0, 0], ["Tl", "4i", 0.2543, 0, 0.7796], ["U", "2d", 0, 0.5, 0.5], ["Cl", "4i", 0.2509, 0, 0.3558], ["Cl", "8j", 0.0606, 0.2483, 0.808]], "relaxed_in": "r²SCAN+U (U = 1 eV on uranium)", "starting_structure": "a calculated one from the Alexandria database"}, "values": {"curie_temperature_K": null}, "ground_state": {"method": "r²SCAN+U", "program": "dft", "energy_above_hull_meV_per_atom": 38, "magnetic_order": "ferromagnetic", "kind_of_order_is_decided_in_this_method": false}, "notes_on_the_results": {"notes": ["Because of the f moments of U, none of the figures below is given as a value.", "They are fitted to E = −Σ J e·e over pairs of unit vectors, so a positive J favours parallel spins. There are 4 couplings, out to 7.7 Å, which take in those of longer bonds. The fit misses the energies by 0.00 meV per spin, where those energies span 0.10 meV per spin. The spins are U 3.0 μB, by the orders' net moments. Spin–orbit coupling is left out, and the functional describes the f moments of U badly, so what follows may be far from the truth.", "The chief couplings in meV, each with the first atom's number of such neighbours: U–U +0.01 (4 at 7.53 Å), 0.00 (2 at 7.53 Å), +0.01 (4 at 7.57 Å), +0.01 (2 at 7.70 Å).", "All of one atom's couplings add up to: U +0.12 meV.", "In the model this order is stable against every small turn, so no spiral, canting or other order lies lower.", "In a classical Monte Carlo (UppASD) it orders at 0.36 K, against 0.46 K in mean field. The Curie–Weiss temperature is +0.46 K for these classical spins.", "Magnons, by UppASD's linear spin-wave theory without anisotropy: their band is 0.13 meV wide, and the stiffness D of ħω = Dq² is 0.74 meV Å², the geometric mean of three principal values that run from 0.53 to 0.91. That is an exchange stiffness A of 0.00 pJ/m.", "The remaining notes are on the crystal's structure and ground state.", "The magnetic order is undecided, since the lowest states are too close to rank with confidence. The spins lie 7.5 Å or more apart and hardly couple, so they would be paramagnetic at all but the lowest temperatures."]}, "run_times": {"this_property": ["r²SCAN+U single point, 8 runs (spin-polarised): from 22 s (20 atoms, 18 k-points) to 2.3 min (40 atoms, 12 k-points) on 16 vCPUs (Intel Xeon), summing to 6.5 min.", "r²SCAN+U single point, 6 runs (20 atoms, 18 k-points, spin-polarised): 82 s to 2.3 min each on 4 vCPUs (Intel Xeon), summing to 11 min.", "UppASD, classical Heisenberg Monte Carlo temperature scan with the model's ground state and spin waves (1 spin and 6 couplings per cell, supercells of some thousands of spins): 16 s on 16 vCPUs (AMD EPYC).", "Together these used 2.5 vCPU-hours."]}}